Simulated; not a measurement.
{"formula": "La2Nb3Si4", "space_group": "P2_1/c", "property": "orbital make-up of the electronic states", "method": {"name": "r²SCAN, with Löwdin's projections of the states", "program": "our DFT code", "known_error": "In our tests on 61 crystals, our DFT code and VASP agreed within 0.05 eV on a centre and 1 point on a share nine times in ten, but another choice of orbitals often changes a share by 10 to 60% of itself, and typically moves a centre by 0.1 eV, or by 0.3 for an early metal's d and 0.7 for a metal's p."}, "notes": ["Our DFT code projects the states on free atoms' orbitals, made orthogonal by Löwdin's method, and our own script averages over energy, so counts and shares are approximate.", "A shell's centre is the mean energy of the middle 80% of its filled states, over all its element's atoms, and its marks are the means around their 10% and 90% points. Its count includes its share of the bonds, so a formally empty shell has one too.", "Energies are from the Fermi level, and states are counted down to −12 eV, or −17 for La 5d, Nb 4d and Si 3p. A shell may have gaps between its marks, so its centre is a mean and needn't be a level. Weight in a distant band can pull a mark far out, and the centre too.", "Densities of states are of both spins, and are converged to about 5%, except beside narrow peaks and in dips. Those at the Fermi level are averaged over about 0.1 eV, so beside a steep edge they take in its tail.", "The rest of the states lies in shells that aren't named, such as most elements' outer s, or in no orbital, as between the atoms. Most metals' empty p shells aren't projected on, so their neighbours' counts and shares take in part of that weight.", "The d shell of La is wide enough to take in part of the neighbours' states, so its weight in the filled states and at the Fermi level can be too high.", "The f shell of La is empty in the free atom, so its count is mixed in from other states, and its weight in the filled states and at the Fermi level depends much on the projection."], "structure": {"cell": {"a": 7.234, "b": 7.231, "c": 7.101, "beta": 108.73}, "sites": [["La", "4e", 0.3187, 0.1642, 0.4361], ["Nb", "2a", 0, 0, 0], ["Nb", "4e", 0.2349, 0.6735, 0.2503], ["Si", "4e", 0.0024, 0.1261, 0.6271], ["Si", "4e", 0.4049, 0.5451, 0.6185]], "relaxed_in": "r²SCAN", "starting_structure": "a calculated one from the Alexandria database"}, "values": {"filled_shells": {"La 5d": {"electrons_per_atom": 2.5, "centre_eV": -2.43, "lower_mark_eV": -7.4, "upper_mark_eV": -0.5}, "La 4f": {"electrons_per_atom": 0.2, "centre_eV": -1.73, "lower_mark_eV": -5.1, "upper_mark_eV": -0.3}, "Nb 4d": {"electrons_per_atom": 4.3, "centre_eV": -1.95, "lower_mark_eV": -5.4, "upper_mark_eV": -0.4}, "Si 3p": {"electrons_per_atom": 2.8, "centre_eV": -2.75, "lower_mark_eV": -6.6, "upper_mark_eV": -1.1}}, "states_at_the_fermi_level_per_eV_per_atom": 0.53, "mean_states_per_eV_per_atom_in_ranges_from_the_fermi_level": {"−1.5 to 0 eV": 0.74, "−0.3 to 0 eV": 0.5, "0 to 0.3 eV": 0.38, "0 to 1.5 eV": 0.5}, "shares_at_the_fermi_level_percent": {"Nb 4d": 60, "La 5d": 20, "Si 3p": 11, "La 4f": 3, "the rest": 7}, "states_at_the_fermi_level_per_eV_per_atom_of_its_element": {"La 5d": 0.48, "La 4f": 0.07, "Nb 4d": 0.95, "Si 3p": 0.13}}, "ground_state": {"method": "r²SCAN", "program": "our DFT code", "energy_above_hull_meV_per_atom": 61, "magnetic_order": "none"}, "notes_on_the_results": {"notes": ["Within 1.5 eV of the Fermi level the density of states, per eV and atom and averaged over about 0.1 eV, is highest (1.00) at the lower end of that range. Within 1.5 eV of the Fermi level it is lowest (0.23) at +0.35 eV."]}, "run_times": {"this_property": ["Our DFT code, r²SCAN single point with density of states (18 atoms, 150 k-points, 900-point k-mesh for the density of states): 80 s on 16 vCPUs (AMD EPYC)."]}}